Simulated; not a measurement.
{"formula": "Mg2Si", "space_group": "Fm-3m", "property": "sound speeds, the Debye temperature, and rough estimates of the thermal conductivity", "method": {"name": "Christoffel's equation for sound, starting from the crystal as relaxed in optB88-vdW", "program": "VASP 6.6.1", "run_in": "optB88-vdW", "by_quantity": ["Debye temperature, longitudinal speed of sound, transverse speed of sound: optB88-vdW, from the elastic constants"], "in_general": "The elastic constants, from strained cells in the ground state's own method, give the speeds and the Debye temperature. Cahill's model gives the conductivity of a glass, and Slack's formula a rough one for the crystal, with no scattering calculated and the anharmonicity guessed from Poisson's ratio. In our test on 51 measured crystals, with r²SCAN's elastic constants, Slack's was typically off by a factor of 2.6, either way. The ground state's own program gives the stresses. Our own scripts fit the elastic constants to them, and apply the published formulas."}, "structure": {"cell": {"a": 6.351}, "sites": [["Mg", "8c", 0.25, 0.25, 0.25], ["Si", "4a", 0, 0, 0]], "relaxed_in": "optB88-vdW", "starting_structure": "a measured one from the Crystallography Open Database"}, "values": {"longitudinal_sound_speed_of_a_polycrystal_in_km/s": 7.62, "shear_sound_speed_of_a_polycrystal_in_km/s": 4.81, "Debye_mean_of_the_sound_speeds_in_km/s": 5.29, "highest_sound_speed_in_any_direction_in_km/s": 7.66, "lowest_sound_speed_in_any_direction_in_km/s": 4.78, "acoustic_impedance_of_a_polycrystal_in_MRayl": 15.1, "Debye_temperature_from_the_elastic_constants_in_K": 568, "least_lattice_thermal_conductivity_at_300_K_by_Cahill's_model_in_W/(m_K)": 1.03, "lattice_thermal_conductivity_at_300_K_by_Slack's_formula_in_W/(m_K)": 50.7}, "notes_on_the_results": {"notes": ["Sound, from the elastic constants by VASP's optB88-vdW: in a polycrystal 7.62 km/s lengthwise and 4.81 in shear, from a bulk modulus of 54.0 GPa, a shear modulus of 46.0 GPa and a density of 1.99 g/cm³. Its acoustic impedance is 15.1 MRayl.", "The three waves' speeds in km/s are 7.66, 4.78 and 4.78 along a. Over all directions they range from 4.78 to 7.66.", "Debye temperature: 568 K, from a mean speed of 5.29 km/s, which is over the single crystal's directions and weights the slowest waves most.", "Cahill's model gives 1.03 W/(m K) at 300 K for the conductivity that its lattice would have as a glass, which is roughly the least that it could have.", "Slack's formula gives 51 W/(m K) at 300 K, for 3 atoms in the primitive cell and a Grüneisen parameter of 1.17, which is only guessed from Poisson's ratio, 0.17. No scattering of phonons was calculated."]}, "run_times": {"this_calculation": ["The learned potential PET-OMat, finite-difference Hessian to precondition DFT's relaxation, 2 runs (3 atoms): 10 s each on 4 vCPUs (AMD EPYC).", "VASP, optB88-vdW relaxation in a fixed cell for the elastic constants, 2 runs (3 atoms, 17×17×17 k-mesh, 2 steps): 2.1 to 2.2 min each on 16 vCPUs (AMD EPYC).", "Together these used 70 vCPU-minutes."]}}